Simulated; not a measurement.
{"formula": "AgUI6", "space_group": "P-31m", "property": "effective masses", "method": {"name": "r²SCAN+rVV10 without spin–orbit coupling or phonons, as the bare bands' conductivity masses, averaged over each edge's carriers at 300 K", "program": "The DFT code and BoltzTraP2 26.3.1"}, "notes": ["A carrier's mass is the harmonic mean over directions.", "The distance to the next band is the least at one k-point, among the states within 0.1 eV of the edge.", "The masses are averaged over magnetic domains.", "The moments are held in their order, which a real crystal may have lost at 300 K. Another order, even of nearly the same energy, can halve or double a heavy mass.", "In reality an actinide's 5f bands are much changed by spin–orbit coupling and by correlation, which are left out, so the figures for any edge that is made of them are only a rough guide.", "The remaining notes are on the crystal's structure and ground state.", "A partly filled 5f shell has several states in r²SCAN, and a calculation can end in one that is up to 0.1 eV per atom above the lowest, with another gap and another ranking of the magnetic orders.", "The ground state's moments on uranium are the spins alone, without the orbital moments that spin–orbit coupling brings. The real moments on uranium, and their order, may be quite different, or they may vanish.", "r²SCAN puts the filled 5f levels of uranium too high and the empty ones too low, so the real gap may be much wider than r²SCAN's, as it was by 1.5 to 2 eV in our tests of three dioxides.", "r²SCAN+rVV10 can choose the wrong magnetic order, or give one to a crystal that really has none."], "caution": "Some of these results are doubtful; see the notes after them.", "values": {"electron_mass_mₑ": 3.7, "electron_masses_by_direction_mₑ": {"in the ab plane": 4.1, "along c": 3.0}, "electron_density_of_states_mass_mₑ": 4.0, "effective_density_of_conduction_states_at_300_K_per_cm3": 2e+20, "distance_to_the_next_conduction_band_of_its_spin_eV": 0.01, "hole_mass_mₑ": 2.0, "hole_masses_by_direction_mₑ": {"in the ab plane": 2.7, "along c": 1.4}, "hole_density_of_states_mass_mₑ": 3.7, "effective_density_of_valence_states_at_300_K_per_cm3": 1.8e+20, "distance_to_the_next_valence_band_of_its_spin_eV": 0.0}, "structure": {"cell": {"a": 7.266, "c": 6.989}, "sites": [["Ag", "1a", 0, 0, 0], ["U", "1b", 0, 0, 0.5], ["I", "6k", 0.33, 0, 0.2579]], "relaxed_in": "r²SCAN+rVV10", "starting_structure": "a calculated one, made by putting other elements into a structure from the Materials Project or the Crystallography Open Database and relaxing it with the learned potential PET-OMat"}, "ground_state": {"method": "r²SCAN+rVV10", "program": "dft", "energy_above_hull_meV_per_atom": 0, "magnetic_order": "antiferromagnetic"}, "notes_on_the_results": {"notes": ["The gap of these bands, 0.79 eV, is well under HSE06's, 1.47, so their edges may be other states than the real ones, or have other shapes.", "The magnetic cell is twice as large as the crystal's primitive cell. That folds the bands, so the next band can be the same one, brought from another wavevector.", "The remaining notes are on the crystal's structure and ground state.", "The crystal's relaxation moved far from the starting structure.", "The crystal's relaxation began in space group C2 with 8 atoms in the primitive cell, and ended within 0.03 Å of the higher symmetry of space group P-31m.", "The ground state's band edges weren't searched for again with spin–orbit coupling, so its gap with that may be too wide."], "on_the_method": {"known_error": "We have no test on magnets or on bands as narrow as its electrons', whose masses depend strongly on the functional, and whose real carriers often hop as small polarons."}}, "run_times": {"this_property": ["r²SCAN+rVV10 single point with band energies, 6 runs (16 atoms, 80 k-points, spin-polarised): from 67 s (bands at 8 k-points) to 9.7 min (bands at 272 k-points) on 16 vCPUs (Intel Xeon), summing to 31 min.", "BoltzTraP2, band interpolation and Boltzmann transport (16 atoms, 22 bands, 564 irreducible k-points): 30 s on 4 vCPUs (AMD EPYC).", "Together these used 8.2 vCPU-hours."]}}